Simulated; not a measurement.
{"formula": "FeZn", "space_group": "P4/mmm", "property": "magnetic ground state among collinear orders", "method": {"name": "r²SCAN", "program": "dft", "known_error": "On metals of V to Ni other than oxides and halides in our tests, it told rightly whether a magnet has a net moment or is an antiferromagnet in 82 of 96, made strong magnets' net moments 14% too large on average, and gave moments to 13 of 22 that have no magnetic order. Its competing phases and elements may have used any of our builds. Put on one zero, their energies agreed within 0.13 meV per atom in nine of ten, but about one magnetic run in fifty ended in another state."}, "notes": ["The moments are spins alone, and a site's is that within a sphere whose radius is about 0.4 of its atom's shortest bond.", "Moments that are too large can reverse the polarisation's sign, as they do in iron.", "r²SCAN puts the magnetic metals Cr, Fe and Co too low in energy beside many of their compounds, so one that has been made can seem unstable, most of all where that element is among its competing phases.", "In our tests r²SCAN made most magnetic metals' net moments too large, a few by over half. A weak moment can be several times too large, and even a large one may not be real."], "caution": "Some of these results are doubtful; see the notes after them.", "structure": {"cell": {"a": 2.536, "c": 3.892}, "sites": [["Fe", "1a", 0, 0, 0], ["Zn", "1d", 0.5, 0.5, 0.5]], "relaxed_in": "r²SCAN", "starting_structure": "a calculated one from the Materials Project"}, "values": {"magnetic_order": "ferromagnetic", "kind_of_order_is_decided_in_this_method": true, "net_moment_μB_per_formula_unit": 2.52, "magnetisation_T": 1.17, "site_moments_μB": {"Fe": 2.73, "Zn": -0.08}, "spin_polarisation_at_fermi_level_percent": -38, "list_of_orders": [{"order": "parallel spins", "energy_meV_per_magnetic_atom": 0}, {"order": "spins opposed in none of the Fe–Fe pairs at 2.54 Å, none at 3.59 Å and half at 3.88 Å", "energy_meV_per_magnetic_atom": 25}, {"order": "spins opposed in none of the Fe–Fe pairs at 2.54 Å, none at 3.59 Å and all at 3.88 Å", "energy_meV_per_magnetic_atom": 55}, {"order": "spins opposed in half of the Fe–Fe pairs at 2.54 Å, half at 3.59 Å and none at 3.88 Å", "energy_meV_per_magnetic_atom": 212}, {"order": "spins opposed in all of the Fe–Fe pairs at 2.54 Å, none at 3.59 Å and none at 3.88 Å", "energy_meV_per_magnetic_atom": 466}]}, "ground_state": {"method": "r²SCAN", "program": "dft", "energy_above_hull_meV_per_atom": 10}, "notes_on_the_results": {"notes": ["By their coarse meshes of k-points, the list's energies can be several meV off.", "The polarisation is averaged over about 0.1 eV, and is negative since it favours the minority spin.", "This is the lowest state found from ten collinear starts. The list's distances and energies, per Fe, are from rougher runs with fewer k-points, on the structure relaxed from parallel spins. With the two compared states relaxed and with the full k-points, the best other state of this shape (spins opposed in none of the pairs at 2.54 Å, none at 3.59 Å and all at 3.88 Å) lies 49 meV per Fe higher. An order that turns over less often, as with two layers up and two down, or unevenly, as with one spin in four, lies closer to parallel spins, at +24 meV per Fe with the full k-points, but isn't counted as the best other state. The list leaves out further states, from +257 up."]}}